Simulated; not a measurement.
{"series": "the O vacancy in a stack of SiO₂ on Si₃N₄, by its depth at interface 2, Si₃N₄ under SiO₂", "what_changes": "its depth, and with it the local bonds and strain, and the potential of any built-in field, which in a glass is an accident of this small cell", "about": "These values are gathered from the members' own records, and the series may have further members that aren't given here. A pair of members is compared in the methods that have both. The methods disagree on it if two put it in opposite orders, each by more than any stated margin, and it's otherwise too close to tell if one is within that margin. Signs are counted likewise. A percentage is null where the mean size is within the margin. Agreement between methods doesn't show that they're right.", "quantities": [{"quantity": "the level +2/+1, in eV over the valence edge of amorphous Si₃N₄", "methods_and_checks": ["Plane-wave PAW DFT, with waves that fade out about a cutoff of 510 eV and end at 561, the one k-point (¼, ¼, ¼) and 0.01 eV of Gaussian smearing. The meta-GGA r²SCAN and the screened hybrid HSE06 each relaxed all the atoms, at a fixed lattice. Each cell is a periodic stack of 200 to 350 atoms or so, and a charge's images are corrected for in a model of layered dielectrics. Each charge has the lowest form that a search found near that site with the charge kept at the defect. Where a level lies outside the stack's gap, one of its charges is only metastable, and may lie several eV over a form that gives its carrier to the bands. A layer's band edges are calculated apart, in the same functional on a k-mesh, and lined up by the potential at its inner atoms. They are the bulk material's, and lack a thin layer's confinement, though a monolayer's are those of the lone sheet. A crystal's have r²SCAN's shift from spin–orbit coupling, which nothing else has, and a glass's lie in the tails of its bands. Against 10 measured levels of dangling bonds at Si and SiC under SiO₂, HSE06 was 0.58 eV off on average (28% of the gap). That failed our check, as it did no better between like cases than predicting no change. On Si its +1/0 levels were on average 0.31 eV too low (28%), and its 0/−1 levels 0.13 eV too high (12%). On SiC those of a C adatom over a second-layer C, which may not be the measured centre, were 2.01 eV too high (62%). Against 46 measured levels of main-group defects in bulk crystals, placed in the middle of such stacks' channels, HSE06 gave a value for 43, and was 0.13 eV off on average (7% of the gap). That missed our marks, but beat predicting no change between like cases. Against 24 measured levels of transition metals placed likewise, HSE06 was 0.18 eV off on average (13% of the gap). That passed our check. Against 9 measured levels in insulators, which are less surely assigned, HSE06 gave a value for 7, and was 0.54 eV off on average (8% of the insulator's calculated gap), mostly too low. That missed our marks, but beat predicting no change between like cases. Against 36 measured valence offsets at insulators, HSE06 was 0.73 eV off on average (36% of their size), mostly too low. That missed our marks, but beat predicting no change between like cases. HSE06's isotropic hyperfine couplings were a median of 22% from 9 measured ones. That missed our marks, but beat predicting no change between like cases."], "members": [{"member": "5.2 Å into the amorphous SiO₂ from interface 2, Si₃N₄ under SiO₂ (at O236, which was bonded to two Si)", "note": "In HSE06 these two charges are never the lowest together. A cell of twice the area moves HSE06's energy of charge +2 by +0.27 eV, so the values aren't converged to better than that.", "HSE06": 1.16, "HISS": 1.61, "TASK": 0.65, "r²SCAN": 0.47}, {"member": "4.1 Å into the amorphous SiO₂ from interface 2, Si₃N₄ under SiO₂ (at O218, which was bonded to two Si)", "note": "In HSE06 these atoms have left their sites in the clean stack, by up to 2.0 Å: in charge −2, Si137. The energies and levels of such a charge include that rearrangement. In charge −2 the atoms ended in different forms in HSE06 and r²SCAN, so part of their difference is one of structure.", "HSE06": 1.47, "HISS": 1.89, "TASK": 0.73, "r²SCAN": 0.72}, {"member": "2.6 Å into the amorphous SiO₂ from interface 2, Si₃N₄ under SiO₂ (at O223, which was bonded to two Si)", "note": "In HSE06 these two charges are never the lowest together. A cell of twice the area moves HSE06's energy of charge +2 by +0.22 eV, so the values aren't converged to better than that.", "HSE06": 1.29, "HISS": 1.69, "TASK": 0.82, "r²SCAN": 0.5}, {"member": "1.4 Å into the amorphous SiO₂ from interface 2, Si₃N₄ under SiO₂ (at O238, which was bonded to two Si)", "note": "In HSE06 these two charges are never the lowest together. In HSE06's charge 0 a neighbouring N has moved into the vacant site and left its own, which makes another defect. So a level between such a charge and another joins two different defects.", "HSE06": 0.7, "HISS": 1.1, "TASK": 0.18, "r²SCAN": -0.03}, {"member": "0.2 Å into the amorphous SiO₂ from interface 2, Si₃N₄ under SiO₂ (at O192, which was bonded to two Si)", "note": "In HSE06 these two charges are never the lowest together. In HSE06's charge +2 every held start rebonded, so that the defect left the site at which it was made, or spread into the glass. A level to a charge that stayed includes that rearrangement, which needn't be undone when the carrier returns. In HSE06's charge +1 a neighbouring O has moved into the vacant site and left its own, which makes another defect. So a level between such a charge and another joins two different defects.", "HSE06": 0.57, "HISS": 0.89, "TASK": 0.13, "r²SCAN": -0.21}, {"member": "0.4 Å into the amorphous Si₃N₄ from interface 2, Si₃N₄ under SiO₂ (at O250, which was bonded to two Si)", "note": "In HSE06 these two charges are never the lowest together.", "HSE06": 1.17, "HISS": 1.63, "TASK": 0.5, "r²SCAN": 0.29}], "agreement": {"margin": 0.05, "HISS against HSE06": {"on_each_member's_sign": {"agree": 6, "disagree": 0}, "on_each_pair's_order": {"agree": 14, "disagree": 0, "too_close_to_tell": 1}, "mean_difference": 0.408, "mean_absolute_difference_as_percent_of_the_mean_size": 38.5, "mean_absolute_difference_in_changes_between_members_as_percent_of_their_mean_size": 13.9}, "TASK against HSE06": {"on_each_member's_sign": {"agree": 6, "disagree": 0}, "on_each_pair's_order": {"agree": 12, "disagree": 1, "too_close_to_tell": 2}, "mean_difference": -0.558, "mean_absolute_difference_as_percent_of_the_mean_size": 52.7, "mean_absolute_difference_in_changes_between_members_as_percent_of_their_mean_size": 33.6}, "r²SCAN against HSE06": {"on_each_member's_sign": {"agree": 4, "disagree": 1, "too_close_to_tell": 1}, "on_each_pair's_order": {"agree": 13, "disagree": 0, "too_close_to_tell": 2}, "mean_difference": -0.77, "mean_absolute_difference_as_percent_of_the_mean_size": 72.6, "mean_absolute_difference_in_changes_between_members_as_percent_of_their_mean_size": 18.5}}}, {"quantity": "the level +2/0, in eV over the valence edge of amorphous Si₃N₄", "methods_and_checks": ["Plane-wave PAW DFT, with waves that fade out about a cutoff of 510 eV and end at 561, the one k-point (¼, ¼, ¼) and 0.01 eV of Gaussian smearing. The meta-GGA r²SCAN and the screened hybrid HSE06 each relaxed all the atoms, at a fixed lattice. Each cell is a periodic stack of 200 to 350 atoms or so, and a charge's images are corrected for in a model of layered dielectrics. Each charge has the lowest form that a search found near that site with the charge kept at the defect. Where a level lies outside the stack's gap, one of its charges is only metastable, and may lie several eV over a form that gives its carrier to the bands. A layer's band edges are calculated apart, in the same functional on a k-mesh, and lined up by the potential at its inner atoms. They are the bulk material's, and lack a thin layer's confinement, though a monolayer's are those of the lone sheet. A crystal's have r²SCAN's shift from spin–orbit coupling, which nothing else has, and a glass's lie in the tails of its bands. Against 10 measured levels of dangling bonds at Si and SiC under SiO₂, HSE06 was 0.58 eV off on average (28% of the gap). That failed our check, as it did no better between like cases than predicting no change. On Si its +1/0 levels were on average 0.31 eV too low (28%), and its 0/−1 levels 0.13 eV too high (12%). On SiC those of a C adatom over a second-layer C, which may not be the measured centre, were 2.01 eV too high (62%). Against 46 measured levels of main-group defects in bulk crystals, placed in the middle of such stacks' channels, HSE06 gave a value for 43, and was 0.13 eV off on average (7% of the gap). That missed our marks, but beat predicting no change between like cases. Against 24 measured levels of transition metals placed likewise, HSE06 was 0.18 eV off on average (13% of the gap). That passed our check. Against 9 measured levels in insulators, which are less surely assigned, HSE06 gave a value for 7, and was 0.54 eV off on average (8% of the insulator's calculated gap), mostly too low. That missed our marks, but beat predicting no change between like cases. Against 36 measured valence offsets at insulators, HSE06 was 0.73 eV off on average (36% of their size), mostly too low. That missed our marks, but beat predicting no change between like cases. HSE06's isotropic hyperfine couplings were a median of 22% from 9 measured ones. That missed our marks, but beat predicting no change between like cases."], "members": [{"member": "5.2 Å into the amorphous SiO₂ from interface 2, Si₃N₄ under SiO₂ (at O236, which was bonded to two Si)", "note": "A cell of twice the area moves HSE06's energy of charge +2 by +0.27 eV, so the values aren't converged to better than that.", "HSE06": 0.46, "HISS": 0.92, "TASK": -0.1, "r²SCAN": -0.14}, {"member": "2.6 Å into the amorphous SiO₂ from interface 2, Si₃N₄ under SiO₂ (at O223, which was bonded to two Si)", "note": "A cell of twice the area moves HSE06's energy of charge +2 by +0.22 eV, so the values aren't converged to better than that.", "HSE06": 0.71, "HISS": 1.12, "TASK": 0.28, "r²SCAN": 0.05}, {"member": "1.4 Å into the amorphous SiO₂ from interface 2, Si₃N₄ under SiO₂ (at O238, which was bonded to two Si)", "note": "In HSE06's charge 0 a neighbouring N has moved into the vacant site and left its own, which makes another defect. So a level between such a charge and another joins two different defects.", "HSE06": 0.4, "HISS": 0.83, "TASK": -0.06, "r²SCAN": -0.32}, {"member": "0.2 Å into the amorphous SiO₂ from interface 2, Si₃N₄ under SiO₂ (at O192, which was bonded to two Si)", "note": "In HSE06's charge +2 every held start rebonded, so that the defect left the site at which it was made, or spread into the glass. A level to a charge that stayed includes that rearrangement, which needn't be undone when the carrier returns. In HSE06's charge +1 a neighbouring O has moved into the vacant site and left its own, which makes another defect. So a level between such a charge and another joins two different defects.", "HSE06": 0.23, "HISS": 0.63, "TASK": -0.29, "r²SCAN": -0.41}, {"member": "0.4 Å into the amorphous Si₃N₄ from interface 2, Si₃N₄ under SiO₂ (at O250, which was bonded to two Si)", "HSE06": 0.62, "HISS": 1.11, "TASK": 0.0, "r²SCAN": -0.09}], "agreement": {"margin": 0.05, "HISS against HSE06": {"on_each_member's_sign": {"agree": 5, "disagree": 0}, "on_each_pair's_order": {"agree": 9, "disagree": 0, "too_close_to_tell": 1}, "mean_difference": 0.438, "mean_absolute_difference_as_percent_of_the_mean_size": 90.5, "mean_absolute_difference_in_changes_between_members_as_percent_of_their_mean_size": 19.5}, "TASK against HSE06": {"on_each_member's_sign": {"agree": 1, "disagree": 3, "too_close_to_tell": 1}, "on_each_pair's_order": {"agree": 9, "disagree": 0, "too_close_to_tell": 1}, "mean_difference": -0.518, "mean_absolute_difference_as_percent_of_the_mean_size": 107.0, "mean_absolute_difference_in_changes_between_members_as_percent_of_their_mean_size": 40.7}, "r²SCAN against HSE06": {"on_each_member's_sign": {"agree": 0, "disagree": 4, "too_close_to_tell": 1}, "on_each_pair's_order": {"agree": 9, "disagree": 0, "too_close_to_tell": 1}, "mean_difference": -0.666, "mean_absolute_difference_as_percent_of_the_mean_size": 137.6, "mean_absolute_difference_in_changes_between_members_as_percent_of_their_mean_size": 26.3}}}, {"quantity": "the level +1/0, in eV over the valence edge of amorphous Si₃N₄", "methods_and_checks": ["Plane-wave PAW DFT, with waves that fade out about a cutoff of 510 eV and end at 561, the one k-point (¼, ¼, ¼) and 0.01 eV of Gaussian smearing. The meta-GGA r²SCAN and the screened hybrid HSE06 each relaxed all the atoms, at a fixed lattice. Each cell is a periodic stack of 200 to 350 atoms or so, and a charge's images are corrected for in a model of layered dielectrics. Each charge has the lowest form that a search found near that site with the charge kept at the defect. Where a level lies outside the stack's gap, one of its charges is only metastable, and may lie several eV over a form that gives its carrier to the bands. A layer's band edges are calculated apart, in the same functional on a k-mesh, and lined up by the potential at its inner atoms. They are the bulk material's, and lack a thin layer's confinement, though a monolayer's are those of the lone sheet. A crystal's have r²SCAN's shift from spin–orbit coupling, which nothing else has, and a glass's lie in the tails of its bands. Against 10 measured levels of dangling bonds at Si and SiC under SiO₂, HSE06 was 0.58 eV off on average (28% of the gap). That failed our check, as it did no better between like cases than predicting no change. On Si its +1/0 levels were on average 0.31 eV too low (28%), and its 0/−1 levels 0.13 eV too high (12%). On SiC those of a C adatom over a second-layer C, which may not be the measured centre, were 2.01 eV too high (62%). Against 46 measured levels of main-group defects in bulk crystals, placed in the middle of such stacks' channels, HSE06 gave a value for 43, and was 0.13 eV off on average (7% of the gap). That missed our marks, but beat predicting no change between like cases. Against 24 measured levels of transition metals placed likewise, HSE06 was 0.18 eV off on average (13% of the gap). That passed our check. Against 9 measured levels in insulators, which are less surely assigned, HSE06 gave a value for 7, and was 0.54 eV off on average (8% of the insulator's calculated gap), mostly too low. That missed our marks, but beat predicting no change between like cases. Against 36 measured valence offsets at insulators, HSE06 was 0.73 eV off on average (36% of their size), mostly too low. That missed our marks, but beat predicting no change between like cases. HSE06's isotropic hyperfine couplings were a median of 22% from 9 measured ones. That missed our marks, but beat predicting no change between like cases."], "members": [{"member": "5.2 Å into the amorphous SiO₂ from interface 2, Si₃N₄ under SiO₂ (at O236, which was bonded to two Si)", "note": "In HSE06 these two charges are never the lowest together. A cell of twice the area moves HSE06's energy of charge +2 by +0.27 eV, so the values aren't converged to better than that.", "HSE06": -0.25, "HISS": 0.24, "TASK": -0.86, "r²SCAN": -0.74}, {"member": "4.1 Å into the amorphous SiO₂ from interface 2, Si₃N₄ under SiO₂ (at O218, which was bonded to two Si)", "note": "In HSE06 these atoms have left their sites in the clean stack, by up to 2.0 Å: in charge −2, Si137. The energies and levels of such a charge include that rearrangement. In charge −2 the atoms ended in different forms in HSE06 and r²SCAN, so part of their difference is one of structure.", "HSE06": 1.86, "HISS": 2.54, "TASK": 1.16, "r²SCAN": 1.28}, {"member": "2.6 Å into the amorphous SiO₂ from interface 2, Si₃N₄ under SiO₂ (at O223, which was bonded to two Si)", "note": "In HSE06 these two charges are never the lowest together. A cell of twice the area moves HSE06's energy of charge +2 by +0.22 eV, so the values aren't converged to better than that.", "HSE06": 0.12, "HISS": 0.56, "TASK": -0.27, "r²SCAN": -0.4}, {"member": "1.4 Å into the amorphous SiO₂ from interface 2, Si₃N₄ under SiO₂ (at O238, which was bonded to two Si)", "note": "In HSE06 these two charges are never the lowest together. In HSE06's charge 0 a neighbouring N has moved into the vacant site and left its own, which makes another defect. So a level between such a charge and another joins two different defects.", "HSE06": 0.1, "HISS": 0.56, "TASK": -0.3, "r²SCAN": -0.61}, {"member": "0.2 Å into the amorphous SiO₂ from interface 2, Si₃N₄ under SiO₂ (at O192, which was bonded to two Si)", "note": "In HSE06 these two charges are never the lowest together. In HSE06's charge +2 every held start rebonded, so that the defect left the site at which it was made, or spread into the glass. A level to a charge that stayed includes that rearrangement, which needn't be undone when the carrier returns. In HSE06's charge +1 a neighbouring O has moved into the vacant site and left its own, which makes another defect. So a level between such a charge and another joins two different defects.", "HSE06": -0.11, "HISS": 0.37, "TASK": -0.72, "r²SCAN": -0.6}, {"member": "0.4 Å into the amorphous Si₃N₄ from interface 2, Si₃N₄ under SiO₂ (at O250, which was bonded to two Si)", "note": "In HSE06 these two charges are never the lowest together.", "HSE06": 0.07, "HISS": 0.58, "TASK": -0.5, "r²SCAN": -0.47}], "agreement": {"margin": 0.05, "HISS against HSE06": {"on_each_member's_sign": {"agree": 4, "disagree": 2}, "on_each_pair's_order": {"agree": 12, "disagree": 0, "too_close_to_tell": 3}, "mean_difference": 0.51, "mean_absolute_difference_as_percent_of_the_mean_size": 121.9, "mean_absolute_difference_in_changes_between_members_as_percent_of_their_mean_size": 12.1}, "TASK against HSE06": {"on_each_member's_sign": {"agree": 3, "disagree": 3}, "on_each_pair's_order": {"agree": 12, "disagree": 0, "too_close_to_tell": 3}, "mean_difference": -0.547, "mean_absolute_difference_as_percent_of_the_mean_size": 130.7, "mean_absolute_difference_in_changes_between_members_as_percent_of_their_mean_size": 19.7}, "r²SCAN against HSE06": {"on_each_member's_sign": {"agree": 3, "disagree": 3}, "on_each_pair's_order": {"agree": 11, "disagree": 0, "too_close_to_tell": 4}, "mean_difference": -0.555, "mean_absolute_difference_as_percent_of_the_mean_size": 132.7, "mean_absolute_difference_in_changes_between_members_as_percent_of_their_mean_size": 12.3}}}, {"quantity": "the formation energy of charge +2, in eV, with atoms exchanged with their elements and the Fermi level at the valence edge of amorphous Si₃N₄", "methods_and_checks": ["Plane-wave PAW DFT, with waves that fade out about a cutoff of 510 eV and end at 561, the one k-point (¼, ¼, ¼) and 0.01 eV of Gaussian smearing. The meta-GGA r²SCAN and the screened hybrid HSE06 each relaxed all the atoms, at a fixed lattice. Each cell is a periodic stack of 200 to 350 atoms or so, and a charge's images are corrected for in a model of layered dielectrics. Each charge has the lowest form that a search found near that site with the charge kept at the defect. Where a level lies outside the stack's gap, one of its charges is only metastable, and may lie several eV over a form that gives its carrier to the bands. A layer's band edges are calculated apart, in the same functional on a k-mesh, and lined up by the potential at its inner atoms. They are the bulk material's, and lack a thin layer's confinement, though a monolayer's are those of the lone sheet. A crystal's have r²SCAN's shift from spin–orbit coupling, which nothing else has, and a glass's lie in the tails of its bands. Against 10 measured levels of dangling bonds at Si and SiC under SiO₂, HSE06 was 0.58 eV off on average (28% of the gap). That failed our check, as it did no better between like cases than predicting no change. On Si its +1/0 levels were on average 0.31 eV too low (28%), and its 0/−1 levels 0.13 eV too high (12%). On SiC those of a C adatom over a second-layer C, which may not be the measured centre, were 2.01 eV too high (62%). Against 46 measured levels of main-group defects in bulk crystals, placed in the middle of such stacks' channels, HSE06 gave a value for 43, and was 0.13 eV off on average (7% of the gap). That missed our marks, but beat predicting no change between like cases. Against 24 measured levels of transition metals placed likewise, HSE06 was 0.18 eV off on average (13% of the gap). That passed our check. Against 9 measured levels in insulators, which are less surely assigned, HSE06 gave a value for 7, and was 0.54 eV off on average (8% of the insulator's calculated gap), mostly too low. That missed our marks, but beat predicting no change between like cases. Against 36 measured valence offsets at insulators, HSE06 was 0.73 eV off on average (36% of their size), mostly too low. That missed our marks, but beat predicting no change between like cases. HSE06's isotropic hyperfine couplings were a median of 22% from 9 measured ones. That missed our marks, but beat predicting no change between like cases."], "members": [{"member": "5.2 Å into the amorphous SiO₂ from interface 2, Si₃N₄ under SiO₂ (at O236, which was bonded to two Si)", "note": "A cell of twice the area moves HSE06's energy of charge +2 by +0.27 eV, so the values aren't converged to better than that.", "HSE06": 4.36, "HISS": 3.89, "r²SCAN": 5.73}, {"member": "4.1 Å into the amorphous SiO₂ from interface 2, Si₃N₄ under SiO₂ (at O218, which was bonded to two Si)", "note": "In HSE06 these atoms have left their sites in the clean stack, by up to 2.0 Å: in charge −2, Si137. The energies and levels of such a charge include that rearrangement. In charge −2 the atoms ended in different forms in HSE06 and r²SCAN, so part of their difference is one of structure.", "HSE06": 3.17, "HISS": 2.55, "r²SCAN": 4.65}, {"member": "2.6 Å into the amorphous SiO₂ from interface 2, Si₃N₄ under SiO₂ (at O223, which was bonded to two Si)", "note": "A cell of twice the area moves HSE06's energy of charge +2 by +0.22 eV, so the values aren't converged to better than that.", "HSE06": 3.22, "HISS": 2.79, "r²SCAN": 4.69}, {"member": "1.4 Å into the amorphous SiO₂ from interface 2, Si₃N₄ under SiO₂ (at O238, which was bonded to two Si)", "note": "In HSE06's charge 0 a neighbouring N has moved into the vacant site and left its own, which makes another defect. So a level between such a charge and another joins two different defects.", "HSE06": 4.86, "HISS": 4.45, "r²SCAN": 6.42}, {"member": "0.2 Å into the amorphous SiO₂ from interface 2, Si₃N₄ under SiO₂ (at O192, which was bonded to two Si)", "note": "In HSE06's charge +2 every held start rebonded, so that the defect left the site at which it was made, or spread into the glass. A level to a charge that stayed includes that rearrangement, which needn't be undone when the carrier returns. In HSE06's charge +1 a neighbouring O has moved into the vacant site and left its own, which makes another defect. So a level between such a charge and another joins two different defects.", "HSE06": 3.95, "HISS": 3.55, "r²SCAN": 5.46}, {"member": "0.4 Å into the amorphous Si₃N₄ from interface 2, Si₃N₄ under SiO₂ (at O250, which was bonded to two Si)", "HSE06": 4.55, "HISS": 4.09, "r²SCAN": 6.12}], "agreement": {"margin": 0.05, "all methods": {"on_each_member's_sign": {"agree": 6, "disagree": 0}, "on_each_pair's_order": {"agree": 14, "disagree": 0, "too_close_to_tell": 1}}, "HISS against HSE06": {"on_each_member's_sign": {"agree": 6, "disagree": 0}, "on_each_pair's_order": {"agree": 14, "disagree": 0, "too_close_to_tell": 1}, "mean_difference": -0.465, "mean_absolute_difference_as_percent_of_the_mean_size": 11.6, "mean_absolute_difference_in_changes_between_members_as_percent_of_their_mean_size": 10.2}, "r²SCAN against HSE06": {"on_each_member's_sign": {"agree": 6, "disagree": 0}, "on_each_pair's_order": {"agree": 14, "disagree": 0, "too_close_to_tell": 1}, "mean_difference": 1.49, "mean_absolute_difference_as_percent_of_the_mean_size": 37.2, "mean_absolute_difference_in_changes_between_members_as_percent_of_their_mean_size": 10.1}}}, {"quantity": "the formation energy of charge +1, in eV, with atoms exchanged with their elements and the Fermi level at the valence edge of amorphous Si₃N₄", "methods_and_checks": ["Plane-wave PAW DFT, with waves that fade out about a cutoff of 510 eV and end at 561, the one k-point (¼, ¼, ¼) and 0.01 eV of Gaussian smearing. The meta-GGA r²SCAN and the screened hybrid HSE06 each relaxed all the atoms, at a fixed lattice. Each cell is a periodic stack of 200 to 350 atoms or so, and a charge's images are corrected for in a model of layered dielectrics. Each charge has the lowest form that a search found near that site with the charge kept at the defect. Where a level lies outside the stack's gap, one of its charges is only metastable, and may lie several eV over a form that gives its carrier to the bands. A layer's band edges are calculated apart, in the same functional on a k-mesh, and lined up by the potential at its inner atoms. They are the bulk material's, and lack a thin layer's confinement, though a monolayer's are those of the lone sheet. A crystal's have r²SCAN's shift from spin–orbit coupling, which nothing else has, and a glass's lie in the tails of its bands. Against 10 measured levels of dangling bonds at Si and SiC under SiO₂, HSE06 was 0.58 eV off on average (28% of the gap). That failed our check, as it did no better between like cases than predicting no change. On Si its +1/0 levels were on average 0.31 eV too low (28%), and its 0/−1 levels 0.13 eV too high (12%). On SiC those of a C adatom over a second-layer C, which may not be the measured centre, were 2.01 eV too high (62%). Against 46 measured levels of main-group defects in bulk crystals, placed in the middle of such stacks' channels, HSE06 gave a value for 43, and was 0.13 eV off on average (7% of the gap). That missed our marks, but beat predicting no change between like cases. Against 24 measured levels of transition metals placed likewise, HSE06 was 0.18 eV off on average (13% of the gap). That passed our check. Against 9 measured levels in insulators, which are less surely assigned, HSE06 gave a value for 7, and was 0.54 eV off on average (8% of the insulator's calculated gap), mostly too low. That missed our marks, but beat predicting no change between like cases. Against 36 measured valence offsets at insulators, HSE06 was 0.73 eV off on average (36% of their size), mostly too low. That missed our marks, but beat predicting no change between like cases. HSE06's isotropic hyperfine couplings were a median of 22% from 9 measured ones. That missed our marks, but beat predicting no change between like cases."], "members": [{"member": "5.2 Å into the amorphous SiO₂ from interface 2, Si₃N₄ under SiO₂ (at O236, which was bonded to two Si)", "note": "A cell of twice the area moves HSE06's energy of charge +2 by +0.27 eV, so the values aren't converged to better than that.", "HSE06": 5.52, "HISS": 5.5, "r²SCAN": 6.2}, {"member": "4.1 Å into the amorphous SiO₂ from interface 2, Si₃N₄ under SiO₂ (at O218, which was bonded to two Si)", "note": "In HSE06 these atoms have left their sites in the clean stack, by up to 2.0 Å: in charge −2, Si137. The energies and levels of such a charge include that rearrangement. In charge −2 the atoms ended in different forms in HSE06 and r²SCAN, so part of their difference is one of structure.", "HSE06": 4.64, "HISS": 4.44, "r²SCAN": 5.38}, {"member": "2.6 Å into the amorphous SiO₂ from interface 2, Si₃N₄ under SiO₂ (at O223, which was bonded to two Si)", "note": "A cell of twice the area moves HSE06's energy of charge +2 by +0.22 eV, so the values aren't converged to better than that.", "HSE06": 4.51, "HISS": 4.47, "r²SCAN": 5.19}, {"member": "1.4 Å into the amorphous SiO₂ from interface 2, Si₃N₄ under SiO₂ (at O238, which was bonded to two Si)", "note": "In HSE06's charge 0 a neighbouring N has moved into the vacant site and left its own, which makes another defect. So a level between such a charge and another joins two different defects.", "HSE06": 5.55, "HISS": 5.55, "r²SCAN": 6.38}, {"member": "0.2 Å into the amorphous SiO₂ from interface 2, Si₃N₄ under SiO₂ (at O192, which was bonded to two Si)", "note": "In HSE06's charge +2 every held start rebonded, so that the defect left the site at which it was made, or spread into the glass. A level to a charge that stayed includes that rearrangement, which needn't be undone when the carrier returns. In HSE06's charge +1 a neighbouring O has moved into the vacant site and left its own, which makes another defect. So a level between such a charge and another joins two different defects.", "HSE06": 4.52, "HISS": 4.44, "r²SCAN": 5.25}, {"member": "0.4 Å into the amorphous Si₃N₄ from interface 2, Si₃N₄ under SiO₂ (at O250, which was bonded to two Si)", "HSE06": 5.72, "HISS": 5.73, "r²SCAN": 6.41}], "agreement": {"margin": 0.05, "all methods": {"on_each_member's_sign": {"agree": 6, "disagree": 0}, "on_each_pair's_order": {"agree": 10, "disagree": 0, "too_close_to_tell": 5}}, "HISS against HSE06": {"on_each_member's_sign": {"agree": 6, "disagree": 0}, "on_each_pair's_order": {"agree": 11, "disagree": 0, "too_close_to_tell": 4}, "mean_difference": -0.055, "mean_absolute_difference_as_percent_of_the_mean_size": 1.1, "mean_absolute_difference_in_changes_between_members_as_percent_of_their_mean_size": 13.1}, "r²SCAN against HSE06": {"on_each_member's_sign": {"agree": 6, "disagree": 0}, "on_each_pair's_order": {"agree": 12, "disagree": 0, "too_close_to_tell": 3}, "mean_difference": 0.725, "mean_absolute_difference_as_percent_of_the_mean_size": 14.3, "mean_absolute_difference_in_changes_between_members_as_percent_of_their_mean_size": 9.7}}}, {"quantity": "the formation energy of charge 0, in eV, with atoms exchanged with their elements", "methods_and_checks": ["Plane-wave PAW DFT, with waves that fade out about a cutoff of 510 eV and end at 561, the one k-point (¼, ¼, ¼) and 0.01 eV of Gaussian smearing. The meta-GGA r²SCAN and the screened hybrid HSE06 each relaxed all the atoms, at a fixed lattice. Each cell is a periodic stack of 200 to 350 atoms or so, and a charge's images are corrected for in a model of layered dielectrics. Each charge has the lowest form that a search found near that site with the charge kept at the defect. Where a level lies outside the stack's gap, one of its charges is only metastable, and may lie several eV over a form that gives its carrier to the bands. A layer's band edges are calculated apart, in the same functional on a k-mesh, and lined up by the potential at its inner atoms. They are the bulk material's, and lack a thin layer's confinement, though a monolayer's are those of the lone sheet. A crystal's have r²SCAN's shift from spin–orbit coupling, which nothing else has, and a glass's lie in the tails of its bands. Against 10 measured levels of dangling bonds at Si and SiC under SiO₂, HSE06 was 0.58 eV off on average (28% of the gap). That failed our check, as it did no better between like cases than predicting no change. On Si its +1/0 levels were on average 0.31 eV too low (28%), and its 0/−1 levels 0.13 eV too high (12%). On SiC those of a C adatom over a second-layer C, which may not be the measured centre, were 2.01 eV too high (62%). Against 46 measured levels of main-group defects in bulk crystals, placed in the middle of such stacks' channels, HSE06 gave a value for 43, and was 0.13 eV off on average (7% of the gap). That missed our marks, but beat predicting no change between like cases. Against 24 measured levels of transition metals placed likewise, HSE06 was 0.18 eV off on average (13% of the gap). That passed our check. Against 9 measured levels in insulators, which are less surely assigned, HSE06 gave a value for 7, and was 0.54 eV off on average (8% of the insulator's calculated gap), mostly too low. That missed our marks, but beat predicting no change between like cases. Against 36 measured valence offsets at insulators, HSE06 was 0.73 eV off on average (36% of their size), mostly too low. That missed our marks, but beat predicting no change between like cases. HSE06's isotropic hyperfine couplings were a median of 22% from 9 measured ones. That missed our marks, but beat predicting no change between like cases."], "members": [{"member": "5.2 Å into the amorphous SiO₂ from interface 2, Si₃N₄ under SiO₂ (at O236, which was bonded to two Si)", "note": "A cell of twice the area moves HSE06's energy of charge +2 by +0.27 eV, so the values aren't converged to better than that.", "HSE06": 5.28, "HISS": 5.74, "r²SCAN": 5.46}, {"member": "4.1 Å into the amorphous SiO₂ from interface 2, Si₃N₄ under SiO₂ (at O218, which was bonded to two Si)", "note": "In HSE06 these atoms have left their sites in the clean stack, by up to 2.0 Å: in charge −2, Si137. The energies and levels of such a charge include that rearrangement. In charge −2 the atoms ended in different forms in HSE06 and r²SCAN, so part of their difference is one of structure.", "HSE06": 6.5, "HISS": 6.98, "r²SCAN": 6.65}, {"member": "2.6 Å into the amorphous SiO₂ from interface 2, Si₃N₄ under SiO₂ (at O223, which was bonded to two Si)", "note": "A cell of twice the area moves HSE06's energy of charge +2 by +0.22 eV, so the values aren't converged to better than that.", "HSE06": 4.63, "HISS": 5.04, "r²SCAN": 4.79}, {"member": "1.4 Å into the amorphous SiO₂ from interface 2, Si₃N₄ under SiO₂ (at O238, which was bonded to two Si)", "note": "In HSE06's charge 0 a neighbouring N has moved into the vacant site and left its own, which makes another defect. So a level between such a charge and another joins two different defects.", "HSE06": 5.65, "HISS": 6.11, "r²SCAN": 5.78}, {"member": "0.2 Å into the amorphous SiO₂ from interface 2, Si₃N₄ under SiO₂ (at O192, which was bonded to two Si)", "note": "In HSE06's charge +2 every held start rebonded, so that the defect left the site at which it was made, or spread into the glass. A level to a charge that stayed includes that rearrangement, which needn't be undone when the carrier returns. In HSE06's charge +1 a neighbouring O has moved into the vacant site and left its own, which makes another defect. So a level between such a charge and another joins two different defects.", "HSE06": 4.41, "HISS": 4.81, "r²SCAN": 4.65}, {"member": "0.4 Å into the amorphous Si₃N₄ from interface 2, Si₃N₄ under SiO₂ (at O250, which was bonded to two Si)", "HSE06": 5.79, "HISS": 6.31, "r²SCAN": 5.93}], "agreement": {"margin": 0.05, "all methods": {"on_each_member's_sign": {"agree": 6, "disagree": 0}, "on_each_pair's_order": {"agree": 15, "disagree": 0}}, "HISS against HSE06": {"on_each_member's_sign": {"agree": 6, "disagree": 0}, "on_each_pair's_order": {"agree": 15, "disagree": 0}, "mean_difference": 0.455, "mean_absolute_difference_as_percent_of_the_mean_size": 8.5, "mean_absolute_difference_in_changes_between_members_as_percent_of_their_mean_size": 5.7}, "r²SCAN against HSE06": {"on_each_member's_sign": {"agree": 6, "disagree": 0}, "on_each_pair's_order": {"agree": 15, "disagree": 0}, "mean_difference": 0.167, "mean_absolute_difference_as_percent_of_the_mean_size": 3.1, "mean_absolute_difference_in_changes_between_members_as_percent_of_their_mean_size": 4.8}}}]}